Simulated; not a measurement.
{"what": "The least recoil energy that knocks MoF₂ off a surface, as in sputtering and in the ion step of plasma atomic layer etching", "surface": "bare Mo(110), then modified (added F: 6 in the cell, or 7.2 per nm²)", "kick": "It's given to the group MoF₂, led by its Mo, with ligands that it shared with its neighbours, along the outward normal. All its atoms get the same velocity, whereas a real collision usually hits one. Of a recoil of the Mo alone, only 72% would be the motion of the group as a whole, so its threshold could be quite different.", "series": "Other records change the material, its ending, the modifier, its coverage, the kicked atoms or the angle.", "method": "Born–Oppenheimer molecular dynamics in plane-wave PAW DFT, with r²SCAN in VASP, a cutoff of 400 eV and no dipole correction. It has a shifted 2×2 mesh, Gaussian smearing of 0.2 eV, whose free energy it follows, and the PAW files F and Mo.", "search": "The kicked atoms are given one common velocity, and the rest start still, at 0 K. Velocity Verlet moves them on VASP's forces, with no thermostat and a time step that keeps each move under about 0.1 Å. As bonds stretch, the electrons are solved again from spin-polarised starts, and a lower state is taken. A trial near the threshold then goes back to about where that state became the lower. The energy that it still gains is added to the outward motion of the kicked atoms and their ligands. A trial ends once the leading atom has turned back, or has come clear, with whatever it carries, by 2.5 Å more than the covalent radii's sum and at least 4 Å, or by 0.8 Å less once it's over the whole slab and pulled by under 0.2 eV/Å. One that does neither in 1.6 ps or 700 steps, or that nears the slab's next image, counts as not leaving. One that is clear counts as leaving if it has energy to spare. That is its kinetic energy along the normal, less the binding that remains and the numerical drift of the total energy, of which a hot molecule, or one with atoms that weren't kicked, is charged only its rise's share. The binding comes from the slab and the fragment calculated apart, each neutral and as it stands. Kicks are tried until one that takes it off and one that doesn't lie within 6%. That assumes that a stronger kick never does less, which can fail where the atom runs into others or can take them with it. Where that seemed likely, a weaker kick was tried too.", "limits": "This is one site and one direction, and counts only the first flight. What leaves is taken to be neutral, and the electrons stay in their lowest state that was found. Their total spin is free to change, which a real flight may be too quick for, and would then cost more. There are no vibrations, which would spread the threshold, and no spin–orbit coupling, which would lower it for a heavy open-shell atom. It isn't the ion energy at which sputtering begins, since an ion passes on only part of its energy, and that has to be turned outwards.", "check_against_measurements": "Three thresholds in r²SCAN were checked against electron-beam damage. A threshold's largest part is the energy to free an atom, which was checked by 24 elements' cohesive energies, without zero-point or spin–orbit terms. In r²SCAN those are a mean of 0.36 eV (6%) off, and the differences between elements 0.51 eV (25%), of which 94% have the right sign. The three thresholds meet the marks that were set beforehand, but those differences miss theirs, of 20%, so a comparison between elemental solids is rough. Mo's own cohesive energy is 5.70 eV, 16.5% under the measured one (Kittel, 2005). Its bonds to other elements weren't checked.", "slab": "Mo₆₀F₆, over 84 Å². The slab was cut from the bulk crystal, with 5 atomic layers. The lowest 2 are held at the bulk's places. The modified layer is the lowest, in r²SCAN+rVV10 in our DFT code, of those that learned potentials proposed after 10,525 trial structures. A plasma leaves a layer that is less ordered, and often thicker. Its lattice is r²SCAN+rVV10's, from our DFT code. Its free atoms were relaxed in r²SCAN in VASP, to a largest force of 0.02 eV/Å.", "threshold_in_r²SCAN": {"eV": 10.1, "between_eV": [9.918, 10.23], "found": "as the middle of those two kicks, to within 1.5%", "the_Mo_leaves_just_above_it_as": "MoF₂", "ratio_to_the_frozen_removal_energy": 0.91}, "the_kicked_atoms": {"about": "In r²SCAN, before the kick. Bonds are judged by distance, up to 1.25 times the covalent radii's sum, but none is counted between a compound's cations, and only one for an H on a non-metal. Bader's charges scatter by about 0.1 e between like atoms.", "kicked_mass_Da": 133.9, "depth_of_the_Mo_under_the_highest_atom_Å": 1.4, "bonds_to_the_rest_Å": {"Mo–Mo": [2.48, 2.49, 2.71, 2.73, 2.97, 2.98, 3.01, 3.14, 3.14, 3.27], "F–Mo": [2.11, 2.11, 2.34, 2.35]}, "bonds_within_the_group_Å": {"Mo–F": [2.34, 2.35]}, "Bader_charges_e": {"the_kicked_Mo": 0.35, "the_whole_group": -1.09, "mean_of_the_atoms_that_hold_it": {"Mo": 0.18}}}, "frozen_removal_energy": {"about": "The energy to take the kicked atoms far away with every atom frozen, theirs and the slab's, as single points on the r²SCAN structure. The slab and the free atoms are each neutral, and each the lowest that a few starting spins led to. The other methods start from r²SCAN's electronic states, and only rVV10 has long-range dispersion. Nothing relaxes, so it's more than a desorption energy.", "eV": {"r²SCAN": 11.04, "r²SCAN+rVV10": 11.57, "PBEsol": 12.16, "RPBE": 9.44}, "the_methods": "agree that it costs energy", "spread_eV": 2.72, "spread_%_of_r²SCAN's": 24.6, "moments_in_r²SCAN_μB": {"free MoF₂": 4, "the slab that is left": 0.0}}, "trials_in_r²SCAN": [{"kick_eV": 9.616, "outcome": "the Mo turned back", "after_fs": 446, "steps_calculated": 146, "highest_rise_of_the_group's_centre_Å": 3.72, "gained_by_changes_of_spin_state_eV": 0.01, "drift_of_the_total_energy_%_of_the_kick": 0.4}, {"kick_eV": 9.918, "outcome": "the Mo turned back", "after_fs": 349, "steps_calculated": 118, "highest_rise_of_the_group's_centre_Å": 4.03, "gained_by_changes_of_spin_state_eV": 0.01, "drift_of_the_total_energy_%_of_the_kick": 0.6}, {"kick_eV": 10.23, "outcome": "MoF₂ leaves", "after_fs": 286, "steps_calculated": 97, "highest_rise_of_the_group's_centre_Å": 4.8, "drift_of_the_total_energy_%_of_the_kick": 0.3}, {"kick_eV": 10.88, "outcome": "MoF₂ leaves", "after_fs": 167, "steps_calculated": 60, "highest_rise_of_the_group's_centre_Å": 3.87, "kinetic_energy_along_the_normal_eV": 1.73, "binding_that_remains_eV": 0.18, "spare_eV": 1.53, "gained_by_changes_of_spin_state_eV": 0.02, "drift_of_the_total_energy_%_of_the_kick": 0.3}, {"kick_eV": 12.31, "outcome": "MoF₂ leaves", "after_fs": 154, "steps_calculated": 58, "highest_rise_of_the_group's_centre_Å": 4.23, "kinetic_energy_along_the_normal_eV": 3.18, "binding_that_remains_eV": 0.11, "spare_eV": 3.03, "gained_by_changes_of_spin_state_eV": 0.02, "drift_of_the_total_energy_%_of_the_kick": 0.4}, {"kick_eV": 15.75, "outcome": "MoF₂ leaves", "after_fs": 109, "steps_calculated": 52, "highest_rise_of_the_group's_centre_Å": 3.97, "kinetic_energy_along_the_normal_eV": 6.63, "binding_that_remains_eV": 0.21, "spare_eV": 6.37, "gained_by_changes_of_spin_state_eV": 0.03, "drift_of_the_total_energy_%_of_the_kick": 0.3}], "tests_of_the_method": {"The frozen removal energy in r²SCAN on a shifted 4×4 mesh": {"eV": 11.1, "difference_eV": 0.07, "difference_%": 0.6}}, "structure": {"about": "In Å, with atoms counted from 0.", "cell": [[10.428, 0.0, 0.0], [-3.792, 8.044, 0.0], [0.0, 0.0, 24.3]], "symbols": ["Mo", "Mo", "Mo", "Mo", "Mo", "Mo", "Mo", "Mo", "Mo", "Mo", "Mo", "Mo", "Mo", "Mo", "Mo", "Mo", "Mo", "Mo", "Mo", "Mo", "Mo", "Mo", "Mo", "Mo", "Mo", "Mo", "Mo", "Mo", "Mo", "Mo", "Mo", "Mo", "Mo", "Mo", "Mo", "Mo", "Mo", "Mo", "Mo", "Mo", "Mo", "Mo", "Mo", "Mo", "Mo", "Mo", "Mo", "Mo", "Mo", "Mo", "Mo", "Mo", "Mo", "Mo", "Mo", "Mo", "Mo", "Mo", "Mo", "Mo", "F", "F", "F", "F", "F", "F"], "positions": [[-0.474, 4.692, 2.0], [0.0, 7.373, 2.0], [1.422, 0.67, 2.0], [1.896, 3.352, 2.0], [2.37, 6.033, 2.0], [4.266, 2.011, 2.0], [4.74, 4.692, 2.0], [5.214, 7.373, 2.0], [6.636, 0.67, 2.0], [7.11, 3.352, 2.0], [-2.844, 6.033, 2.0], [-0.948, 2.011, 2.0], [0.948, 5.362, 4.223], [5.214, 0.0, 4.223], [2.844, 1.341, 4.223], [3.318, 4.022, 4.223], [3.792, 6.703, 4.223], [5.688, 2.681, 4.223], [6.162, 5.362, 4.223], [0.0, 0.0, 4.223], [8.058, 1.341, 4.223], [-1.896, 4.022, 4.223], [-1.422, 6.703, 4.223], [0.474, 2.681, 4.223], [2.369, 6.04, 6.449], [6.639, 0.662, 6.441], [4.265, 2.018, 6.449], [4.743, 4.684, 6.441], [5.213, 7.381, 6.449], [7.108, 3.359, 6.449], [-2.84, 6.024, 6.441], [1.421, 0.678, 6.449], [-0.944, 2.002, 6.441], [-0.475, 4.7, 6.449], [0.004, 7.365, 6.441], [1.9, 3.343, 6.441], [3.805, 6.677, 8.68], [8.051, 1.344, 8.682], [5.701, 2.655, 8.68], [6.155, 5.366, 8.681], [0.013, -0.026, 8.68], [-1.883, 3.996, 8.68], [-1.428, 6.707, 8.681], [2.857, 1.315, 8.68], [0.468, 2.685, 8.682], [0.961, 5.337, 8.68], [5.208, 0.004, 8.682], [3.312, 4.026, 8.681], [5.176, 7.457, 10.812], [-0.849, 1.824, 10.892], [7.072, 3.435, 10.812], [-2.744, 5.846, 10.892], [1.385, 0.754, 10.812], [-0.511, 4.776, 10.812], [0.099, 7.187, 10.892], [4.228, 2.095, 10.812], [1.995, 3.165, 10.892], [2.332, 6.117, 10.812], [6.735, 0.484, 10.892], [4.839, 4.506, 10.892], [0.126, 3.418, 12.294], [5.813, 6.099, 12.294], [7.71, 2.078, 12.294], [2.97, 4.759, 12.294], [-1.77, 7.44, 12.294], [4.866, 0.737, 12.294]], "held_atoms": [0, 1, 2, 3, 4, 5, 6, 7, 8, 9, 10, 11, 12, 13, 14, 15, 16, 17, 18, 19, 20, 21, 22, 23], "kicked_atoms": [49, 60, 62], "direction_of_the_kick": [0, 0, 1], "moves_of_over_0.2_Å_by_the_end_of_the_trial_at_10.23_eV": {"Mo 49": [-0.81, 1.37, 5.41], "Mo 54": [-0.11, -0.16, 0.09], "F 60": [0.06, -0.1, 4.44], "F 62": [0.88, 0.47, 2.03], "F 65": [0.23, 0.21, 0.19]}}, "run_times": ["r²SCAN relaxation in VASP (66 atoms): 931 s on 32 vCPUs (Intel Xeon).", "single point in VASP (r²SCAN), 8 runs (63 to 66 atoms): 245 to 1,058 s each on 32 vCPUs (AMD EPYC, Intel Xeon).", "single points of a free atom or molecule in VASP, in several spin states (r²SCAN), 5 runs (3 atoms): 260 to 414 s each on 16 vCPUs (AMD EPYC, Intel Xeon).", "a leg of a r²SCAN trajectory in VASP, 20 runs (66 atoms): 2,130 to 9,186 s each on 32 vCPUs (AMD EPYC, Intel Xeon).", "single points in VASP (r²SCAN, r²SCAN+rVV10, PBEsol, RPBE), 2 runs (63 to 66 atoms): 302 to 356 s each on 32 vCPUs (AMD EPYC).", "single points of a free atom or molecule in VASP, in several spin states (r²SCAN, r²SCAN+rVV10, PBEsol, RPBE) (3 atoms): 279 s on 16 vCPUs (AMD EPYC).", "r²SCAN single point in VASP, with Bader's charges by critic2 (66 atoms): 254 s on 32 vCPUs (AMD EPYC)."]}